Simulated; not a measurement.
{"formula": "KInCl2", "space_group": "P4/mmm", "property": "refractive index and optical absorption", "method": {"name": "r²SCAN+rVV10 by independent particles, moved to HSE06's gap, without excitons, local fields, phonons or spin–orbit coupling", "program": "dft", "known_error": "In our tests on 54 crystals with direct gaps over 1.2 eV, it missed the refractive index measured below the gap by 3% on average, while Abbe numbers were about a quarter too high, and absorption near the edge was often only half the measured."}, "notes": ["The onsets share the error of HSE06's gap. In our tests on 31 oxides and halides of Zn, Cd, Ga, In, Ge, Sn or Sb, HSE06's gap was nearly always narrower than the measured one, by 0.55 eV on average.", "The remaining notes are on the crystal's structure and ground state.", "The gap of a halide in r²SCAN+rVV10 is typically 25 to 35% too narrow, by our tests."], "caution": "The crystal's structure or ground state is in some doubt; see the notes after the results.", "structure": {"cell": {"a": 4.44, "c": 6.266}, "sites": [["K", "1a", 0, 0, 0], ["In", "1d", 0.5, 0.5, 0.5], ["Cl", "1b", 0, 0, 0.5], ["Cl", "1c", 0.5, 0.5, 0]], "relaxed_in": "r²SCAN+rVV10", "starting_structure": "a calculated one from the Alexandria database"}, "values": {"refractive_index_at_long_wavelengths": 2.0, "electronic_permittivity": 4.01, "refractive_index_at_589_nm": 2.2, "refractive_index_at_589_nm_by_polarisation": {"across c": 2.22, "along c": 2.15}, "birefringence_at_long_wavelengths": 0.002, "birefringence_at_589_nm": 0.065, "abbe_number": null, "onset_of_direct_absorption_at_1_per_μm_eV": 2.24, "onset_above_band_gap_eV": 0.03, "onset_of_direct_absorption_at_10_per_μm_eV": 3.11, "direct_absorption_at_589_nm_per_μm": 0, "efficiency_of_an_ideal_solar_cell_0.5_μm_thick_by_direct_absorption_percent": 17.0}, "ground_state": {"method": "r²SCAN+rVV10", "program": "dft", "energy_above_hull_meV_per_atom": 76, "magnetic_order": "none"}, "notes_on_the_results": {"notes": ["Every transition is moved up by 0.46 eV, which makes the least direct gap 2.21 eV, as in HSE06. That is also its band gap.", "The transition across r²SCAN+rVV10's least direct gap, at R, is allowed: its Kane energy 2|p|²/m is 2.11 eV, as a mean over polarisations (3.2 across c and 0.00 along c).", "Some polarisation reaches 1 per μm at 2.23 eV, and at 2.89 eV all of them do, a spread of 0.67 eV. By axis, it is first reached at 2.23 eV across c and 2.89 eV along c.", "Up to 9 eV, the mean ε₂, smoothed by 0.1 eV, has peaks of 3.9 at 4.6 eV, 3.2 at 6.5 eV and 3.2 at 8.0 eV.", "The mean index rises by 0.1470 from 656 to 486 nm, for an Abbe number of 8.2, which doesn't count, since the crystal absorbs at or near those wavelengths.", "Sunlight (AM1.5G) offers 10.4 mA/cm² above the band gap of 2.21 eV, of which a film 500 nm thick on a mirror, with no reflection at its front, absorbs 9.7. With only the radiative loss of a perfect absorber with that gap, a film's efficiency would be 17.0%.", "The remaining notes are on the crystal's structure and ground state.", "Another structure of this formula, one from Alexandria in space group P4/nmm, lies 9 meV per atom below the crystal."]}, "run_times": {"this_property": ["HSE06 single point with band energies (4 atoms, 72 k-points, bands at 2 k-points): 10 s on 16 vCPUs (Intel Xeon).", "r²SCAN+rVV10 single point with independent-particle optics (4 atoms, 150 k-points, 75-point k-mesh for the optics, 41 bands, k·p interpolation between the k-points): 21 s on 4 vCPUs (Intel Xeon).", "r²SCAN+rVV10 single point with independent-particle optics (4 atoms, 150 k-points, 1 k-point for the optics, 9 empty bands): 12 s on 4 vCPUs (Intel Xeon).", "Together these used 4.9 vCPU-minutes."]}}